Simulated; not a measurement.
{"formula": "La4Pt3Ga", "space_group": "Pmm2", "property": "relaxed structure and formation energy", "method": {"name": "r²SCAN", "program": "our DFT code", "known_error": "On alloys and other crystals with few anions or none in our tests, it missed measured formation enthalpies by 0.05 eV per atom and volumes by 1.5% on average. Its competing phases and elements may have used any of our builds. Put on one zero, their energies agreed within 0.13 meV per atom in nine of ten, but about one magnetic run in fifty ended in another state."}, "notes": ["A learned potential took the relaxation's first steps, and DFT finished it. No distortion of lower symmetry was looked for, except any that an order of spins or orbitals brings, so the crystal may be unstable against one.", "The values with spin–orbit coupling rest on a further run, with no atom moved. All the others leave it out. In our tests on six compounds, our DFT code and VASP differed by 0.01 eV per atom on average in the coupling's effect on the formation energy.", "The hull is built from a list of measured and predicted phases of these elements, in the same method. Most of those were relaxed by a learned potential and then loosely by DFT, which in a few left the potential's cell as it was.", "In our tests the cohesive energies of 22 transition metals missed by 0.4 eV per atom on average, and a compound carries its elements' errors in proportion.", "The states at the Fermi level are averaged over about 0.1 eV.", "A label such as La1 counts that element's sites, in the structure's order.", "The formation energy is relative to double hcp La, fcc Pt and α-Ga.", "Our list of phases has no other structure of this formula, so none was compared."], "structure": {"cell": {"a": 4.019, "b": 4.532, "c": 11.409}, "sites": [["La", "1a", 0, 0, 0], ["La", "1b", 0, 0.5, 0.2836], ["La", "1c", 0.5, 0, 0.5049], ["La", "1d", 0.5, 0.5, 0.7668], ["Pt", "1a", 0, 0, 0.7301], ["Pt", "1b", 0, 0.5, 0.5486], ["Pt", "1c", 0.5, 0, 0.2164], ["Ga", "1d", 0.5, 0.5, 0.0685]], "relaxed_in": "r²SCAN", "before_relaxation": {"source": "a calculated one from the Alexandria database", "space_group": "Pmm2", "cell": {"a": 4.024, "b": 4.548, "c": 11.419}, "sites": [["La", "1a", 0, 0, 0], ["La", "1b", 0, 0.5, 0.2838], ["La", "1c", 0.5, 0, 0.5055], ["La", "1d", 0.5, 0.5, 0.7685], ["Pt", "1a", 0, 0, 0.7306], ["Pt", "1b", 0, 0.5, 0.5487], ["Pt", "1c", 0.5, 0, 0.2176], ["Ga", "1d", 0.5, 0.5, 0.0674]]}}, "values": {"formation_energy_eV_per_atom": -1.1, "energy_above_hull_meV_per_atom": 27, "cohesive_energy_eV_per_atom": 5.55, "band_gap_eV": 0.0, "states_at_fermi_level_per_eV_per_atom": 0.74, "unenhanced_sommerfeld_coefficient_mJ_per_K2_per_mol_of_atoms": 1.75, "density_g_per_cm3": 9.67, "volume_Å3_per_atom": 25.97, "magnetic_order": "none", "formation_energy_with_spin_orbit_eV_per_atom": -1.077, "band_gap_with_spin_orbit_eV": 0.0, "states_at_fermi_level_with_spin_orbit_per_eV_per_atom": 0.71, "dimensions_of_bonding": 3, "is_polar": true, "nearest_neighbours_Å": {"Pt–Ga": 2.83, "La–Pt": 3.02}, "neighbours": {"La1": "3 Pt (1 at 3.08 and 2 at 3.18 Å), 4 Ga at 3.13 Å and 8 La (2 at 3.95, 2 at 4.02 and 4 at 4.03 Å)", "La2": "5 Pt (1 at 3.02 and 4 at 3.12 Å), 2 Ga at 3.17 Å and 8 La (4 at 3.94, 2 at 3.95 and 2 at 4.02 Å)", "La3": "7 Pt (4 at 3.07, 2 at 3.26 and 1 at 3.29 Å) and 8 La (2 at 3.75, 4 at 3.94 and 2 at 4.02 Å)", "La4": "6 Pt (4 at 3.06 and 2 at 3.20 Å), 1 Ga at 3.44 Å and 8 La (2 at 3.75, 2 at 4.02 and 4 at 4.03 Å)", "Pt1 and Pt2": "7 La at 3.02 to 3.26 Å and 2 Pt at 3.07 Å", "Pt3": "2 Ga at 2.83 Å (107° apart) and 7 La (4 at 3.12, 2 at 3.18 and 1 at 3.29 Å)", "Ga": "2 Pt at 2.83 Å (107° apart) and 7 La (4 at 3.13, 2 at 3.17 and 1 at 3.44 Å)"}, "lowest_mixture_of_other_formulas": [{"formula": "LaPt", "space_group": "Cmcm", "share_of_atoms": 0.75, "formation_energy_eV_per_atom": -1.273, "structure_is_from": "the Materials Project"}, {"formula": "LaGa", "space_group": "Cmcm", "share_of_atoms": 0.25, "formation_energy_eV_per_atom": -0.69, "structure_is_from": "the Materials Project"}], "energy_above_that_mixture_meV_per_atom": 27}, "notes_on_the_results": {"notes": ["The relaxed crystal is itself among the listed phases, one from Alexandria.", "No lower state came from starting with parallel or opposed spins."]}, "run_times": {"relaxation_and_ground_state": ["The learned potential PET-MAD, first guess at the structure, which DFT may not use (8 atoms): 17 s on 4 vCPUs (AMD EPYC).", "Our DFT code, r²SCAN single point, 19 runs (8 atoms): from 17 s (168 k-points, light settings) to 48 s (432 k-points) on 4 vCPUs (AMD EPYC), summing to 12 min.", "Our DFT code, r²SCAN single point, 2 runs (16 atoms, 96 k-points, spin-polarised, light settings): 28 to 50 s each on 16 vCPUs (AMD EPYC).", "Our DFT code, r²SCAN relaxation, 2 runs (8 atoms, 5 steps): 18 s (192 k-points) and 30 s (432 k-points) on 16 vCPUs (AMD EPYC).", "Our DFT code, r²SCAN single point with band energies (8 atoms, 240 k-points, bands at 186 k-points): 15 s on 16 vCPUs (AMD EPYC).", "Our DFT code, r²SCAN single point with density of states (8 atoms, 147 k-points, 1,176-point k-mesh for the density of states): 16 s on 16 vCPUs (AMD EPYC).", "Our DFT code, r²SCAN+SOC single point with density of states (8 atoms, 147 k-points, 1,176-point k-mesh for the density of states): 72 s on 16 vCPUs (AMD EPYC).", "Together these used 1.9 vCPU-hours."]}}